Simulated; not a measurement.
{"formula": "Hf2FeSb", "space_group": "P2_1/m", "property": "plasma frequency and Fermi velocity", "method": {"name": "r²SCAN", "program": "The DFT code and BoltzTraP2 26.3.1", "known_error": "In our tests on 28 metals, its plasma frequencies missed the measured ones by 13% in the median and were mostly too high, most of all in the magnets Fe and FeSn, at 1.7 and 2.6 times the measured."}, "notes": ["BoltzTraP2 interpolated the bands from 1340 irreducible k-points. The sums over the Fermi surface are at 300 K, without spin–orbit coupling. The plasma frequency is Drude's, unscreened. All electrons are taken to have one mean free path λ, which isn't calculated. Correlations that make electrons heavier are left out.", "These are the figures of the magnetic order that is given, and can change much with that order.", "The remaining notes are on the crystal's structure and ground state.", "r²SCAN puts the magnetic metals Cr, Fe and Co too low in energy beside many of their compounds, so one that has been made can seem unstable, most of all where that element is among its competing phases.", "r²SCAN can give a metal moments that are too large, or that the real one lacks, and can choose the wrong order."], "values": {"plasma_frequency_eV": 2.19, "rms_fermi_velocity_1e5_m_per_s": 2.68, "resistivity_times_mean_free_path_1e-16_ohm_m2": 30.1, "lowest_plasma_frequency_eV": 1.56, "highest_plasma_frequency_eV": 2.75, "resistivity_times_mean_free_path_along_best_axis_1e-16_ohm_m2": 19.8, "resistivity_times_mean_free_path_along_worst_axis_1e-16_ohm_m2": 51.4}, "structure": {"cell": {"a": 5.682, "b": 3.732, "c": 7.782, "beta": 107.33}, "sites": [["Hf", "2e", 0.1685, 0.25, 0.4053], ["Hf", "2e", 0.7615, 0.25, 0.9456], ["Fe", "2e", 0.1136, 0.25, 0.7879], ["Sb", "2e", 0.6108, 0.25, 0.2877]], "relaxed_in": "r²SCAN", "starting_structure": "a calculated one from the Alexandria database"}, "ground_state": {"method": "r²SCAN", "program": "dft", "energy_above_hull_meV_per_atom": 107, "magnetic_order": "antiferromagnetic"}, "notes_on_the_results": {"notes": ["The plasma frequency is 2.75 eV along b, 2.11 at 10° from [101] and 1.56 at 8° from [10−1], with a root mean square of 2.19. On their own k-mesh, these sums have 0.51 states per eV and atom at the Fermi level.", "The resistivity times λ is 19.8 × 10⁻¹⁶ Ω m² along b, 33.7 at 23° from the normal to the bc plane and 51.4 at 6° from [10−1], with a harmonic mean of 30.1."]}, "run_times": {"this_property": ["r²SCAN single point with band energies, 9 runs (16 atoms, 280 k-points, spin-polarised): from 71 s (bands at 75 k-points) to 3.3 min (bands at 320 k-points) on 16 vCPUs (AMD EPYC), summing to 22 min.", "BoltzTraP2, band interpolation and Boltzmann transport, 4 runs (16 atoms, 18 bands): from 3 s (75 irreducible k-points) to 13 s (1,340 irreducible k-points) on 4 vCPUs (AMD EPYC), summing to 24 s.", "Together these used 5.9 vCPU-hours."]}}